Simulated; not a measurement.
{"formula": "Ag6ZnGa8", "space_group": "R-3", "property": "orbital make-up of the electronic states", "method": {"name": "r²SCAN, with Löwdin's projections of the states", "program": "our DFT code", "known_error": "In our tests on 61 crystals, our DFT code and VASP agreed within 0.05 eV on a centre and 1 point on a share nine times in ten, but another choice of orbitals often changes a share by 10 to 60% of itself, and typically moves a centre by 0.1 eV, or by 0.3 for an early metal's d and 0.7 for a metal's p."}, "notes": ["Our DFT code projects the states on free atoms' orbitals, made orthogonal by Löwdin's method, and our own script averages over energy, so counts and shares are approximate.", "A shell's centre is the mean energy of the middle 80% of its filled states, over all its element's atoms, and its marks are the means around their 10% and 90% points. Its count includes its share of the bonds, so a formally empty shell has one too.", "In our tests against measurement (in arXiv:1505.05245 and arXiv:2007.11150), r²SCAN put the d states of Zn and Cd 1.6 to 3.2 eV too high.", "Energies are from the Fermi level, and states are counted down to −12 eV, or −17 for Zn 3d, Ga 4s and Ga 4p. A shell may have gaps between its marks, so its centre is a mean and needn't be a level. Weight in a distant band can pull a mark far out, and the centre too.", "Densities of states are of both spins, and are converged to about 5%, except beside narrow peaks and in dips. Those at the Fermi level are averaged over about 0.1 eV, so beside a steep edge they take in its tail.", "The rest of the states lies in shells that aren't named, such as most elements' outer s, or in no orbital, as between the atoms. Most metals' empty p shells aren't projected on, so their neighbours' counts and shares take in part of that weight."], "values": {"filled_shells": {"Ag 4d": {"electrons_per_atom": 9.7, "centre_eV": -5.59, "lower_mark_eV": -6.7, "upper_mark_eV": -4.3}, "Zn 3d": {"electrons_per_atom": 10.0, "centre_eV": -7.83, "lower_mark_eV": -8.0, "upper_mark_eV": -7.0}, "Ga 4s": {"electrons_per_atom": 1.3, "centre_eV": -6.19, "lower_mark_eV": -9.8, "upper_mark_eV": -1.4}, "Ga 4p": {"electrons_per_atom": 2.2, "centre_eV": -3.85, "lower_mark_eV": -8.3, "upper_mark_eV": -0.7}}, "states_at_the_fermi_level_per_eV_per_atom": 0.26, "mean_states_per_eV_per_atom_in_ranges_from_the_fermi_level": {"−1.5 to 0 eV": 0.3, "−0.3 to 0 eV": 0.26, "0 to 0.3 eV": 0.28, "0 to 1.5 eV": 0.32}, "shares_at_the_fermi_level_percent": {"Ga 4p": 59, "Ga 4s": 18, "Ag 4d": 9, "the rest": 14}, "states_at_the_fermi_level_per_eV_per_atom_of_its_element": {"Ag 4d": 0.057, "Zn 3d": 0.003, "Ga 4s": 0.088, "Ga 4p": 0.29}}, "structure": {"cell": {"a": 7.757, "c": 15.738}, "sites": [["Ag", "18f", 0.0165, 0.3055, 0.7049], ["Zn", "3a", 0, 0, 0], ["Ga", "6c", 0, 0, 0.4097], ["Ga", "18f", 0.0015, 0.3193, 0.2034]], "relaxed_in": "r²SCAN", "starting_structure": "a calculated one from the Alexandria database"}, "ground_state": {"method": "r²SCAN", "program": "our DFT code", "energy_above_hull_meV_per_atom": 104, "magnetic_order": "none"}, "notes_on_the_results": {"notes": ["Within 1.5 eV of the Fermi level the density of states, per eV and atom and averaged over about 0.1 eV, is highest (0.41) at +1.25 eV. Within 1.5 eV of the Fermi level it is lowest (0.25) at −0.15 eV."]}, "run_times": {"this_property": ["Our DFT code, r²SCAN single point with density of states (15 atoms, 6×6×6 k-mesh, 11×11×11 k-mesh for the density of states): 76 s on 16 vCPUs (Intel Xeon)."]}}